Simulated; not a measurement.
{"formula": "ZnAl2Se4", "space_group": "Fd-3m", "property": "Seebeck coefficient against doping and temperature", "of": {"carriers": "electrons"}, "method": {"name": "Boltzmann equation at a constant relaxation time, on HSE06's bands with spin–orbit coupling", "program": "The DFT code and BoltzTraP2 26.3.1", "known_error": "In our only tests with gaps over 1 eV in r²SCAN, on three oxides and TiCoSb, whose gaps reach 2.2 eV, it fell short of all 14 measured coefficients, typically by a third. Our tests had bands that were fitted to HSE06's levels at fewer k-points."}, "notes": ["Each mass is that of one parabolic band with as many electrons and the same conductivity or Seebeck coefficient.", "While one sign of carrier conducts, the coefficient depends on how the relaxation time changes with energy, and not on its length. The second set of values has scattering in proportion to the density of states, which in doped crystals missed measurements by more, nearly always falling short, and sometimes had the wrong sign.", "Doping only moves the Fermi level in the static crystal's bands, which is crude at 10²¹ per cm³. Phonon drag and polarons are left out, and whether the crystal can be so doped or so heated isn't calculated.", "The remaining notes are on the crystal's structure and ground state.", "A real form can lie above another if it is made at high pressure or temperature. DFT can also misrank two forms, as r²SCAN puts rutile above anatase, and hcp Co above bcc.", "The gap in r²SCAN is typically 20 to 30% too narrow, by our tests."], "caution": "The crystal's structure or ground state is in some doubt; see the notes after the results.", "structure": {"origin_choice": 2, "cell": {"a": 10.592}, "sites": [["Zn", "8a", 0.125, 0.125, 0.125], ["Al", "16d", 0.5, 0.5, 0.5], ["Se", "32e", 0.259, 0.259, 0.259]], "relaxed_in": "r²SCAN", "starting_structure": "a calculated one from the Materials Project"}, "values": {"net_doping_per_cm3": [1e+18, 1e+19, 1e+20, 1e+21], "seebeck_coefficient_microvolt_per_K": {"300 K": [-416, -238, -112, -29], "600 K": [-554, -359, -183, -56], "900 K": [-618, -421, -232, -82]}, "seebeck_coefficient_with_scattering_by_density_of_states_microvolt_per_K": {"300 K": [-319, -140, -67, -16], "600 K": [-450, -260, -121, -32], "900 K": [-530, -336, -167, -47]}, "conductivity_over_relaxation_time_1e18_per_ohm_m_s": {"300 K": [0.068, 0.67, 6.8, 69], "600 K": [0.068, 0.68, 6.9, 68], "900 K": [0.069, 0.69, 6.9, 68]}, "fermi_level_above_the_conduction_band_bottom_eV": {"300 K": [-0.05, 0.02, 0.13, 0.44], "600 K": [-0.17, -0.05, 0.1, 0.44], "900 K": [-0.32, -0.14, 0.06, 0.42]}, "conductivity_mass_in_electron_masses": {"300 K": [0.41, 0.42, 0.42, 0.41], "600 K": [0.41, 0.41, 0.41, 0.41], "900 K": [0.41, 0.41, 0.41, 0.42]}, "seebeck_mass_in_electron_masses": {"300 K": [0.55, 0.62, 0.89, 0.95], "600 K": [0.8, 0.81, 0.89, 0.95], "900 K": [0.87, 0.88, 0.9, 0.95]}, "highest_power_factor_over_relaxation_time_1e10_W_per_m_K2_s": {"300 K": 8.7, "600 K": 26, "900 K": 49}, "doping_at_that_power_factor_per_cm3": {"300 K": 1e+20, "600 K": 3e+20, "900 K": 4e+20}, "seebeck_coefficient_at_that_power_factor_microvolt_per_K": {"300 K": -97, "600 K": -122, "900 K": -125}, "with_a_coefficient_of_at_least_100_microvolt_per_K": {"highest_power_factor_over_relaxation_time_1e10_W_per_m_K2_s": {"300 K": 8.7}, "doping_at_that_power_factor_per_cm3": {"300 K": 1e+20}, "seebeck_coefficient_at_that_power_factor_microvolt_per_K": {"300 K": -100}}, "gap_of_these_bands_eV": 2.39}, "ground_state": {"method": "r²SCAN", "program": "dft", "energy_above_hull_meV_per_atom": 42, "magnetic_order": "none"}, "notes_on_the_results": {"notes": ["HSE06's levels were calculated at every k-point. A rough fit to them, from r²SCAN's bands, served only to choose the first of those k-points.", "The bands have a gap of 2.39 eV, against a gap of 2.02 eV in r²SCAN with spin–orbit coupling.", "Within 0.3 eV of their bottom, the conduction bands have minima at Γ (one valley), at Γ (one valley, shared by 2 bands, 0.07 eV higher) and at Γ (one valley, 0.12 eV higher).", "The sums count the calculated bands' states within 1.2 eV of the band edges, with BoltzTraP2's limit on the Fermi function's argument (fd._FD_XMAX) set to 60. For the second set, our script finds the mean squared velocity at each energy in bins of 0.005 meV, on up to eight randomly shifted k-meshes.", "BoltzTraP2 interpolated the bands from 113 k-points that symmetry leaves distinct, and misses further points near the edges by about 1 meV. As a check, the sums were repeated with those further points in the interpolation, with other random shifts. That changes the given tables of Seebeck coefficients and conductivities by 1% or less, with a coefficient's size taken as at least 86 μV/K and at most 500.", "The highest power factor is sought among the dopings of 10¹⁷ to 10²¹ per cm³ that give the coefficient the carriers' own sign, and leave the Fermi level within 0.5 eV of the gap. At 300 K its coefficient is under 100 μV/K in size, so the carriers' own conduction of heat would leave a poor thermoelectric.", "The remaining notes are on the crystal's structure and ground state.", "The crystal lies 42 meV per atom above another structure of this formula, a measured one (COD 1537366) in space group I-4."]}, "run_times": {"this_property": ["r²SCAN+SOC single point with band energies, 3 runs (14 atoms, 3×3×3 k-mesh): from 9 s (bands at 10 k-points) to 42 s (bands at 71 k-points) on 16 vCPUs (AMD EPYC), summing to 82 s.", "r²SCAN+SOC single point with band energies, 2 runs (14 atoms, 3×3×3 k-mesh): 16 s (bands at 3 k-points) and 17 s (bands at 2 k-points) on 4 vCPUs (AMD EPYC).", "Gaussian-process model of a hybrid's correction to the bands, 4 runs: 1 to 2 s each on 4 vCPUs (AMD EPYC), summing to 5 s.", "HSE06+SOC single point with band energies, 4 runs (14 atoms, 16 k-points, light settings): from 62 s to 76 s (both of those: bands at 9 k-points) on 32 vCPUs (AMD EPYC), summing to 4.8 min.", "HSE06+SOC single point with band energies, 2 runs (14 atoms, 16 k-points, light settings): 7.1 min (bands at 68 k-points) and 14 min (bands at 69 k-points) on 32 vCPUs (Intel Xeon).", "BoltzTraP2, band interpolation and Boltzmann transport, 2 runs (14 atoms, 17 bands): 34 s (113 irreducible k-points) and 41 s (137 irreducible k-points) on 4 vCPUs (Intel Xeon).", "BoltzTraP2, band interpolation and search for valleys (14 atoms, 17 bands, 113 irreducible k-points): 9 s on 4 vCPUs (Intel Xeon).", "Together these used 15 vCPU-hours."]}}